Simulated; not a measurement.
{"formula": "Sr2CaWO6", "space_group": "P2_1/c", "property": "point defect", "of": {"defect": "Pm on Ca's site"}, "method": {"name": "r²SCAN supercell at one k-point, searched from several starting structures in PBEsol, relaxed in VASP, given its energies by single points in our DFT code, corrected for its size, and set against HSE06's band edges, with the 4f electrons of Pm held in the core, as many as Pm³⁺ has", "program": "VASP 6.6.1 for the supercells' structures, with our DFT code for their energies, our DFT code for the band edges and the permittivity, and pydefect 0.10.1 for the correction", "known_error": "This sort of defect wasn't checked systematically, but donors' levels deeper than 0.1 eV were 0.4 eV from measured ones on average, and anion vacancies' 0.6 eV; any level at which the 4f shell of Pm gains or loses an electron is missing, and so is any charge that needs one; formation energies were 0.5 eV off for Schottky and Frenkel pairs, nearly all in halides, and a like calculation of neutral oxygen vacancies was 0.8 eV off. All those tests but the oxygen vacancies' had VASP's energies for the supercells, and not our DFT code's. The cells weren't relaxed again in our DFT code, which would usually change the energies only slightly. A capture's relaxation and emission peak are more sensitive to that."}, "notes": ["Charges from +1 to −1 were calculated, in a supercell of 80 atoms whose images lie 11.5 Å apart. There, at one mean-value k-point, away from Γ, VASP relaxed ten defect structures with PBEsol, and then, with r²SCAN, the best at each charge that the defect held. A relaxation stops, often at its first step in the second functional, once it is predicted to gain under 4 meV more in the first or 8 meV in the second, and that gain is counted. One that runs out of steps may have up to 50 meV left. The size correction (after Kumagai and Oba) uses a static permittivity of 19 to 21 by axis.", "Only the nearest neighbours are listed, so longer bonds may be left out. In such a compound of W, HSE06's gap may be too wide as well as too narrow, and the levels' depths err with it. The edges' error also passes into the formation energies of charged states, and of those with a shallow or localised carrier.", "The remaining notes are on the crystal's structure and ground state.", "In a wide-gap oxide of Ti, V, Nb, Ta, Mo or W, the gap in r²SCAN is typically 0 to 15% below the measured edge of absorption, by our tests."], "caution": "Some of these results are doubtful; see the notes after them.", "structure": {"cell": {"a": 5.759, "b": 5.876, "c": 10.026, "beta": 125.22}, "sites": [["Sr", "4e", 0.2391, 0.0426, 0.7485], ["Ca", "2a", 0, 0, 0], ["W", "2d", 0.5, 0, 0.5], ["O", "4e", 0.1918, 0.1874, 0.4602], ["O", "4e", 0.2691, 0.7325, 0.4524], ["O", "4e", 0.3557, 0.0271, 0.2733]], "relaxed_in": "r²SCAN", "starting_structure": "a measured one from the Crystallography Open Database"}, "values": {"host_band_gap_eV": 4.63, "stable_charges": [1, 0], "further_charges_may_be_stable": true, "transition_levels": [{"charges": "+1/0", "above_valence_band_eV": 4.04, "below_conduction_band_eV": 0.59, "kind": "electron localised at the defect"}], "formation_energy_with_fermi_level_at_valence_band_top_eV": {"+1": -3.49, "0": 0.55}, "formation_energy_with_fermi_level_in_mid_gap_eV": -1.18, "growth_for_these_energies": {"favours_the_defect": "most", "chemical_potentials_from_elements_at_0_K_eV": {"Pm": -3.47, "Ca": -3.01}, "in_equilibrium_with": ["elemental W", "solid Sr₃WO₆ from the Materials Project", "solid Sr₂WO₅ from our own calculations", "solid Pm₂O₃ from the Materials Project"]}, "unpaired_electrons_outside_4f_shells": {"+1": 0, "0": 1}, "capture_of_a_carrier": {"charge_before": 0, "captures": "hole", "zero_phonon_line_eV": 4.04, "relaxation_energy_eV": 0.83, "mean_phonon_energy_meV": 82, "huang_rhys_factor": 10.2, "classical_barrier_to_nonradiative_capture_eV": 3.09, "emission_peak_if_radiative_eV": 3.21, "emission_width_at_300_K_eV": 0.64}}, "ground_state": {"method": "r²SCAN", "program": "our DFT code", "energy_above_hull_meV_per_atom": 0, "magnetic_order": "none"}, "notes_on_the_results": {"notes": ["Aligned by the mean electrostatic potential, HSE06's valence-band top lies 0.75 eV below r²SCAN's, and its conduction-band bottom 0.39 eV above r²SCAN's, whose gap is 3.49 eV with the supercell's settings. These values leave out spin–orbit coupling, which narrows the ground state's gap by 0.04 eV. Unless it is said below, a deep level stays put while those edges move, so its depth changes by that edge's shift.", "The formation energies and levels are from single points in our DFT code with r²SCAN, at the same k-point, on the structures that VASP relaxed: the perfect cell's and the defect's at charges of +1, 0 and −1, and also as the trapped electron distorts it. The elements' energies are our DFT code's too, as the chemical potentials are. The structures, the spins, the orbitals that decide which states count and the relaxation that follows a capture are VASP's. So are r²SCAN's own gap and band edges above, and the energy by which the perfect crystal traps a carrier, which therefore compares only roughly with the energies here. Our DFT code holds the 4f electrons of Pm in the core too, with an f projector that was set by agreement with VASP.", "At the level (+1/0) the electron is localised on a single W (one with 6 O neighbours). Its energy is taken from the orbital that it fills, in the distorted cell with that orbital empty, since r²SCAN would spread it out, and moves with the conduction-band bottom from r²SCAN to HSE06. It isn't known whether the defect can turn negative, since no starting structure put a second electron into the first one's distortion.", "At a charge of +1, it has 6 O at 2.30 Å, where Ca had 6 O at 2.30 Å. At a charge of 0 the defect has the localised electron. 70% of its orbital is on one W. The W's 6 bonds to O, of 1.91 to 1.96 Å, lengthen by between 0.01 and 0.07 Å.", "At a charge of 0 the defect can capture a hole from the valence-band top, which frees 4.04 eV. The atoms then move, by 2.2 amu^½ Å in mass-weighted distance, and give 0.83 eV to phonons, so the emission peaks at 3.21 eV. Of that relaxation, 0.33 eV is the correction for the cell's size, mostly for the ions' polarisation beyond it. The motion and its forces are only those within the cell. By the forces that set off that motion, the phonons' mean energy is 82 meV, and so the Huang–Rhys factor is 10. That makes the band 0.61 eV wide at half its height in the cold, and 0.64 eV at 300 K. The two states' parabolas cross 3.1 eV up, which is the classical barrier to capture without light. Any error in HSE06's gap passes into these energies. Stiff modes rule the phonons' mean energy, so the Huang–Rhys factor is a lower bound. This isn't the light of a transition within Pm's own d or f shells, which wasn't calculated. The hole is taken from its band's edge, though by this method it first traps itself in this crystal, by 0.88 eV, which would lower the zero-phonon line by as much. In our tests in GaN, this method's emission peaks were 0.15 to 0.9 eV too low.", "The 4f electrons of Pm are held in the core, so any band edge, level or trapping that they would bring is left out. At a charge of −1 the extra electrons spread widely from each of the search's usual starting structures that settled in PBEsol, whose conduction band lies too low. So four distorted starting structures were relaxed again at a k-point where that band lies 0.11 eV higher. None gave a settled structure with those electrons localised in the gap. A DX centre isn't ruled out.", "By this method an electron also traps itself in the perfect crystal, by 0.39 eV, so no more than the rest of its depth binds it to the defect.", "O₂ is taken as no richer than at 1000 K and 1 bar, and all else is at 0 K. With the Fermi level less than 3.49 eV above the valence-band top its energy is below zero, so it would form until it had pushed the Fermi level back."]}, "run_times": {"this_property": ["Our DFT code, r²SCAN single point, 2 runs: 10 s (20 atoms, 36 k-points) and 21 s (80 atoms, 1 k-point) on 4 vCPUs (Intel Xeon).", "Our DFT code, r²SCAN single point, 4 runs (80 atoms, 1 k-point): from 11 s (charged cell) to 21 s (spin-polarised) on 16 vCPUs (Intel Xeon), summing to 55 s.", "Our DFT code, HSE06 single point with band energies (20 atoms, 24 k-points, bands at 5 k-points): 2.0 min on 16 vCPUs (AMD EPYC).", "Our DFT code, r²SCAN single point with band energies (20 atoms, 64 k-points, bands at 4 k-points): 17 s on 4 vCPUs (AMD EPYC).", "Our DFT code, r²SCAN DFPT Γ-point phonons, permittivity and Born charges with their ground state (20 atoms, 36 k-points, further k-points of its own for the field's response): 57 s on 16 vCPUs (AMD EPYC).", "pydefect, finite-size charge corrections, 15 runs: 2 to 4 s each on 4 vCPUs (AMD EPYC), summing to 44 s.", "Our DFT code, r²SCAN single point with band energies (20 atoms, 64 k-points, bands at 14 k-points): 13 s on 4 vCPUs (AMD EPYC).", "Its runs, timed or not, include those on the perfect crystal, and any on an element, but not those behind its hull of competing phases."]}}